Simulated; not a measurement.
{"formula": "V2CoPt3", "space_group": "Cmmm", "property": "orbital make-up of the electronic states", "method": {"name": "r²SCAN, with Löwdin's projections of the states", "program": "our DFT code", "known_error": "In our tests on 61 crystals, our DFT code and VASP agreed within 0.05 eV on a centre and 1 point on a share nine times in ten, but another choice of orbitals often changes a share by 10 to 60% of itself, and typically moves a centre by 0.1 eV, or by 0.3 for an early metal's d and 0.7 for a metal's p."}, "notes": ["Our DFT code projects the states on free atoms' orbitals, made orthogonal by Löwdin's method, and our own script averages over energy, so counts and shares are approximate.", "A shell's centre is the mean energy of the middle 80% of its filled states, over all its element's atoms, and its marks are the means around their 10% and 90% points. Its count includes its share of the bonds, so a formally empty shell has one too.", "Energies are from the Fermi level, and states are counted down to −12 eV, or −17 for V 3d. A shell may have gaps between its marks, so its centre is a mean and needn't be a level. Weight in a distant band can pull a mark far out, and the centre too.", "Densities of states are of both spins, and are converged to about 5%, except beside narrow peaks and in dips. Those at the Fermi level are averaged over about 0.1 eV, so beside a steep edge they take in its tail.", "The rest of the states lies in shells that aren't named, such as most elements' outer s, or in no orbital, as between the atoms. Most metals' empty p shells aren't projected on, so their neighbours' counts and shares take in part of that weight.", "These states are calculated without spin–orbit coupling, which would split Pt 5d.", "The remaining notes are on the crystal's structure and ground state.", "r²SCAN puts the magnetic metals Cr, Fe and Co too low in energy beside many of their compounds, so one that has been made can seem unstable, most of all where that element is among its competing phases.", "r²SCAN can give a metal moments that are too large, or that the real one lacks, and can choose the wrong order.", "r²SCAN's large moments on V made several metals' volumes over 5% too large in our tests."], "values": {"filled_shells": {"V 3d": {"electrons_per_atom": 3.8, "centre_eV": -2.1, "lower_mark_eV": -5.5, "upper_mark_eV": -0.3}, "Co 3d": {"electrons_per_atom": 7.7, "centre_eV": -2.61, "lower_mark_eV": -5.0, "upper_mark_eV": -0.7}, "Pt 5d": {"electrons_per_atom": 8.9, "centre_eV": -4.25, "lower_mark_eV": -6.2, "upper_mark_eV": -1.9}}, "states_at_the_fermi_level_per_eV_per_atom": 0.72, "mean_states_per_eV_per_atom_in_ranges_from_the_fermi_level": {"−1.5 to 0 eV": 0.88, "−0.3 to 0 eV": 0.73, "0 to 0.3 eV": 0.88, "0 to 1.5 eV": 0.93}, "shares_at_the_fermi_level_percent": {"V 3d": 48, "Co 3d": 23, "Pt 5d": 19, "the rest": 10}, "states_at_the_fermi_level_per_eV_per_atom_of_its_element": {"V 3d": 1.03, "Co 3d": 0.99, "Pt 5d": 0.28}}, "structure": {"cell": {"a": 3.833, "b": 11.501, "c": 3.812}, "sites": [["V", "4i", 0, 0.3367, 0], ["Co", "2a", 0, 0, 0], ["Pt", "2c", 0.5, 0, 0.5], ["Pt", "4j", 0, 0.1658, 0.5]], "relaxed_in": "r²SCAN", "starting_structure": "a calculated one from the Alexandria database"}, "ground_state": {"method": "r²SCAN", "program": "our DFT code", "energy_above_hull_meV_per_atom": 56, "magnetic_order": "antiferromagnetic"}, "notes_on_the_results": {"notes": ["Within 1.5 eV of the Fermi level the density of states, per eV and atom and averaged over about 0.1 eV, is highest (1.18) at the lower end of that range. Within 1.5 eV of the Fermi level it is lowest (0.66) at +1.35 eV."]}, "run_times": {"this_property": ["Our DFT code, r²SCAN single point with density of states (12 atoms, 243 k-points, 1,734-point k-mesh for the density of states, spin-polarised): 50 s on 16 vCPUs (AMD EPYC)."]}}